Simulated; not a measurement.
{"series": "A molecule breaks one of a surface atom's bonds (the proton's relay: none; the surface: Si(111), with one H on each top Si atom; the site: 1; the bond: to *Si (a back bond); the atom's end groups: I₃; the atom's bonds to the solid: 1; the earlier steps: 2 × HI)", "what_changes": "the etchant", "about": "These values are gathered from the members' own records, and the series may have further members that aren't given here. A pair of members is compared in the methods that have both. The methods disagree on it if two put it in opposite orders, each by more than any stated margin, and it's otherwise too close to tell if one is within that margin. Signs are counted likewise. A percentage is null where the mean size is within the margin. Agreement between methods doesn't show that they're right.", "quantities": [{"quantity": "the adsorption energy, in eV", "methods_and_checks": [{"for": ["HI"], "about": "Plane-wave PAW DFT on slabs in VASP 6.6.1, with no zero-point terms. A learned potential proposed the structures, r²SCAN+rVV10 converged them, and any other method is a single point on those. Where 17 saddles from the same search were set against experiments, mostly for small molecules on silicon and metals, r²SCAN+rVV10's energy from the gas was off by 0.38 eV on average (70% of their mean size), and too low in 16. Against seven measured activation energies of eliminations from silanes, halodisilanes and germanes in the gas, r²SCAN+rVV10 with zero-point terms was off by 0.18 eV on average (8%), and missed our mark on the changes between like reactions (0.28 eV off, or about 100% of their mean size). On those molecules ωB97M-V (7%) and CCSD(T) (5%) met our marks. The highest step of one atom's removal didn't predict the measured activation energies of eight whole etches of Si and SiO₂, and missed our mark. Three of those, all by halogens or their atoms, had a stage for which no path to a stable product was found, and the other five were off by 0.8 eV on average (about 80%). These checks, and any counts of repeated searches, are from calculations in our DFT code, another code. The quickest 26 of 28 steps that were searched afresh in both codes had the same sort of outcome, though in one a search found only a part of the path. Their r²SCAN+rVV10 barriers and other energies differed by a mean 0.018 eV (under 2%), and by at most 0.05 eV but for two reaction energies (0.13 and 0.28 eV), whose searches probably found different products. The other 2 weren't compared. RPBE has no dispersion term, so can put a state that dispersion binds, as it does a large adsorbed molecule, far too high. The methods' agreement is therefore also counted without it. A value “on a cluster” is a hybrid's on the slab, corrected to the named method on a cluster that is cut from it, and so isn't independent of that hybrid's."}, {"for": ["I₂"], "about": "Plane-wave PAW DFT on slabs in VASP 6.6.1, with no zero-point terms. A learned potential proposed the structures, r²SCAN+rVV10 converged them, and any other method is a single point on those. Where 17 saddles from the same search were set against experiments, mostly for small molecules on silicon and metals, r²SCAN+rVV10's energy from the gas was off by 0.38 eV on average (70% of their mean size), and too low in 16. Against seven measured activation energies of eliminations from silanes, halodisilanes and germanes in the gas, r²SCAN+rVV10 with zero-point terms was off by 0.18 eV on average (8%), and missed our mark on the changes between like reactions (0.28 eV off, or about 100% of their mean size). On those molecules ωB97M-V (7%) and CCSD(T) (5%) met our marks. The highest step of one atom's removal didn't predict the measured activation energies of eight whole etches of Si and SiO₂, and missed our mark. Three of those, all by halogens or their atoms, had a stage for which no path to a stable product was found, and the other five were off by 0.8 eV on average (about 80%). These checks, and any counts of repeated searches, are from calculations in our DFT code, another code. The quickest 26 of 28 steps that were searched afresh in both codes had the same sort of outcome, though in one a search found only a part of the path. Their r²SCAN+rVV10 barriers and other energies differed by a mean 0.018 eV (under 2%), and by at most 0.05 eV but for two reaction energies (0.13 and 0.28 eV), whose searches probably found different products. The other 2 weren't compared. RPBE has no dispersion term, so can put a state that dispersion binds, as it does a large adsorbed molecule, far too high. The methods' agreement is therefore also counted without it."}], "members": [{"member": "HI", "note": "Its own record lists a doubt. Earlier steps left its group in a pit, and the value includes the relief of any strain there. The surface after the step has H78 on the far side of Si45 from the bond that parted.", "r²SCAN+rVV10": -0.24, "HSE06-D3(BJ)": -0.36, "rev-vdW-DF2": -0.28, "RPBE": 0.06, "ωB97M-V on a cluster": -0.3}, {"member": "I₂", "note": "Its own record lists a doubt. Earlier steps left its group in a pit, and the value includes the relief of any strain there.", "r²SCAN+rVV10": -0.53, "HSE06-D3(BJ)": -0.71, "rev-vdW-DF2": -0.62, "RPBE": 0.04}], "agreement": {"margin": 0.03, "all methods but RPBE and ωB97M-V on a cluster": {"on_each_member's_sign": {"agree": 2, "disagree": 0}, "on_each_pair's_order": {"agree": 1, "disagree": 0}}, "all methods": {"on_each_member's_sign": {"agree": 0, "disagree": 2}, "on_each_pair's_order": {"agree": 0, "disagree": 0, "too_close_to_tell": 1}}, "HSE06-D3(BJ) against r²SCAN+rVV10": {"on_each_member's_sign": {"agree": 2, "disagree": 0}, "on_each_pair's_order": {"agree": 1, "disagree": 0}, "mean_difference": -0.15, "mean_absolute_difference_as_percent_of_the_mean_size": 39.0, "mean_absolute_difference_in_changes_between_members_as_percent_of_their_mean_size": 20.7}, "rev-vdW-DF2 against r²SCAN+rVV10": {"on_each_member's_sign": {"agree": 2, "disagree": 0}, "on_each_pair's_order": {"agree": 1, "disagree": 0}, "mean_difference": -0.065, "mean_absolute_difference_as_percent_of_the_mean_size": 16.9, "mean_absolute_difference_in_changes_between_members_as_percent_of_their_mean_size": 17.2}, "RPBE against r²SCAN+rVV10": {"on_each_member's_sign": {"agree": 0, "disagree": 2}, "on_each_pair's_order": {"agree": 0, "disagree": 0, "too_close_to_tell": 1}, "mean_difference": 0.435, "mean_absolute_difference_as_percent_of_the_mean_size": 113.0, "mean_absolute_difference_in_changes_between_members_as_percent_of_their_mean_size": 93.1}}}, {"quantity": "the reaction energy, in eV", "methods_and_checks": [{"for": ["HI"], "about": "Plane-wave PAW DFT on slabs in VASP 6.6.1, with no zero-point terms. A learned potential proposed the structures, r²SCAN+rVV10 converged them, and any other method is a single point on those. Where 17 saddles from the same search were set against experiments, mostly for small molecules on silicon and metals, r²SCAN+rVV10's energy from the gas was off by 0.38 eV on average (70% of their mean size), and too low in 16. Against seven measured activation energies of eliminations from silanes, halodisilanes and germanes in the gas, r²SCAN+rVV10 with zero-point terms was off by 0.18 eV on average (8%), and missed our mark on the changes between like reactions (0.28 eV off, or about 100% of their mean size). On those molecules ωB97M-V (7%) and CCSD(T) (5%) met our marks. The highest step of one atom's removal didn't predict the measured activation energies of eight whole etches of Si and SiO₂, and missed our mark. Three of those, all by halogens or their atoms, had a stage for which no path to a stable product was found, and the other five were off by 0.8 eV on average (about 80%). These checks, and any counts of repeated searches, are from calculations in our DFT code, another code. The quickest 26 of 28 steps that were searched afresh in both codes had the same sort of outcome, though in one a search found only a part of the path. Their r²SCAN+rVV10 barriers and other energies differed by a mean 0.018 eV (under 2%), and by at most 0.05 eV but for two reaction energies (0.13 and 0.28 eV), whose searches probably found different products. The other 2 weren't compared. RPBE has no dispersion term, so can put a state that dispersion binds, as it does a large adsorbed molecule, far too high. The methods' agreement is therefore also counted without it. A value “on a cluster” is a hybrid's on the slab, corrected to the named method on a cluster that is cut from it, and so isn't independent of that hybrid's."}, {"for": ["I₂"], "about": "Plane-wave PAW DFT on slabs in VASP 6.6.1, with no zero-point terms. A learned potential proposed the structures, r²SCAN+rVV10 converged them, and any other method is a single point on those. Where 17 saddles from the same search were set against experiments, mostly for small molecules on silicon and metals, r²SCAN+rVV10's energy from the gas was off by 0.38 eV on average (70% of their mean size), and too low in 16. Against seven measured activation energies of eliminations from silanes, halodisilanes and germanes in the gas, r²SCAN+rVV10 with zero-point terms was off by 0.18 eV on average (8%), and missed our mark on the changes between like reactions (0.28 eV off, or about 100% of their mean size). On those molecules ωB97M-V (7%) and CCSD(T) (5%) met our marks. The highest step of one atom's removal didn't predict the measured activation energies of eight whole etches of Si and SiO₂, and missed our mark. Three of those, all by halogens or their atoms, had a stage for which no path to a stable product was found, and the other five were off by 0.8 eV on average (about 80%). These checks, and any counts of repeated searches, are from calculations in our DFT code, another code. The quickest 26 of 28 steps that were searched afresh in both codes had the same sort of outcome, though in one a search found only a part of the path. Their r²SCAN+rVV10 barriers and other energies differed by a mean 0.018 eV (under 2%), and by at most 0.05 eV but for two reaction energies (0.13 and 0.28 eV), whose searches probably found different products. The other 2 weren't compared. RPBE has no dispersion term, so can put a state that dispersion binds, as it does a large adsorbed molecule, far too high. The methods' agreement is therefore also counted without it."}], "members": [{"member": "HI", "note": "Its own record lists a doubt. Earlier steps left its group in a pit, and the value includes the relief of any strain there. It's to the lowest product found. The path's own is -0.49 eV in r²SCAN+rVV10.", "r²SCAN+rVV10": -1.3, "HSE06-D3(BJ)": -0.89, "rev-vdW-DF2": -1.01, "RPBE": -2.16}, {"member": "I₂", "note": "Its own record lists a doubt. Earlier steps left its group in a pit, and the value includes the relief of any strain there.", "r²SCAN+rVV10": -1.69, "HSE06-D3(BJ)": -1.38, "rev-vdW-DF2": -1.41, "RPBE": -2.13}], "agreement": {"margin": 0.03, "all methods but RPBE": {"on_each_member's_sign": {"agree": 2, "disagree": 0}, "on_each_pair's_order": {"agree": 1, "disagree": 0}}, "all methods": {"on_each_member's_sign": {"agree": 2, "disagree": 0}, "on_each_pair's_order": {"agree": 0, "disagree": 0, "too_close_to_tell": 1}}, "HSE06-D3(BJ) against r²SCAN+rVV10": {"on_each_member's_sign": {"agree": 2, "disagree": 0}, "on_each_pair's_order": {"agree": 1, "disagree": 0}, "mean_difference": 0.36, "mean_absolute_difference_as_percent_of_the_mean_size": 24.1, "mean_absolute_difference_in_changes_between_members_as_percent_of_their_mean_size": 25.6}, "rev-vdW-DF2 against r²SCAN+rVV10": {"on_each_member's_sign": {"agree": 2, "disagree": 0}, "on_each_pair's_order": {"agree": 1, "disagree": 0}, "mean_difference": 0.285, "mean_absolute_difference_as_percent_of_the_mean_size": 19.1, "mean_absolute_difference_in_changes_between_members_as_percent_of_their_mean_size": 2.6}, "RPBE against r²SCAN+rVV10": {"on_each_member's_sign": {"agree": 2, "disagree": 0}, "on_each_pair's_order": {"agree": 0, "disagree": 0, "too_close_to_tell": 1}, "mean_difference": -0.65, "mean_absolute_difference_as_percent_of_the_mean_size": 43.5, "mean_absolute_difference_in_changes_between_members_as_percent_of_their_mean_size": 107.7}}}]}